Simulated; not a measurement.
{"formula": "Na2S", "space_group": "Fm-3m", "property": "point defect", "of": {"defect": "interstitial H"}, "method": {"name": "r²SCAN supercell at one k-point, searched from several starting structures in PBEsol, corrected for its size, and set against HSE06's band edges", "program": "VASP 6.6.1, with our DFT code for the band edges and the permittivity, and pydefect 0.10.1 for the correction"}, "notes": ["Charges from +1 to −1 were calculated, in a supercell of 48 atoms whose images lie 11.3 Å apart. There, at one mean-value k-point, away from Γ, VASP relaxed nine defect structures with PBEsol, and then, with r²SCAN, the best at each charge that the defect held. A relaxation stops, often at its first step in the second functional, once it is predicted to gain under 4 meV more in the first or 8 meV in the second, and that gain is counted. One that runs out of steps may have up to 50 meV left. The size correction (after Kumagai and Oba) uses a static permittivity of 6.2.", "The remaining notes are on the crystal's structure and ground state.", "The gap in r²SCAN is typically 20 to 30% too narrow, by our tests."], "caution": "Some of these results are doubtful; see the notes after them.", "structure": {"cell": {"a": 6.509}, "sites": [["Na", "8c", 0.25, 0.25, 0.25], ["S", "4a", 0, 0, 0]], "relaxed_in": "r²SCAN", "starting_structure": "a measured one from the Crystallography Open Database"}, "values": {"host_band_gap_eV": 3.53, "stable_charges": [1, 0, -1], "transition_levels": [{"charges": "+1/0", "above_valence_band_eV": 2.02, "below_conduction_band_eV": 1.51, "kind": "electron localised at the defect"}, {"charges": "0/-1", "above_valence_band_eV": null, "below_conduction_band_eV": null}], "formation_energy_with_fermi_level_at_valence_band_top_eV": {"+1": -0.29, "0": 1.74, "-1": 4.43}, "formation_energy_with_fermi_level_in_mid_gap_eV": 1.48, "growth_for_these_energies": {"favours_the_defect": "most", "chemical_potentials_from_elements_at_0_K_eV": {"H": -0.71}, "in_equilibrium_with": ["H₂ gas at 1000 K and 1 bar"]}, "unpaired_electrons": {"+1": 0, "0": 1, "-1": 0}, "capture_of_a_carrier": {"charge_before": 0, "captures": "hole", "zero_phonon_line_eV": 2.02, "relaxation_energy_eV": 1.68, "mean_phonon_energy_meV": 115, "huang_rhys_factor": 14.6, "classical_barrier_to_nonradiative_capture_eV": 0.02, "emission_peak_if_radiative_eV": null, "emission_width_at_300_K_eV": null}}, "ground_state": {"method": "r²SCAN", "program": "our DFT code", "energy_above_hull_meV_per_atom": 0, "magnetic_order": "none"}, "notes_on_the_results": {"notes": ["Aligned by the mean electrostatic potential, HSE06's valence-band top lies 0.42 eV below r²SCAN's, and its conduction-band bottom level with r²SCAN's, whose gap is 3.11 eV with the supercell's settings. Unless it is said below, a deep level stays put while those edges move, so its depth changes by that edge's shift.", "At the level (+1/0) the electron is localised in an antibonding orbital around one S (one with 1 H and 8 Na neighbours). Its energy is taken from the orbital that it fills, in the distorted cell with that orbital empty, since r²SCAN would spread it out, and moves with the conduction-band bottom from r²SCAN to HSE06. The level (0/−1) isn't settled, since if the localised electron comes out too deep, it comes out too near the conduction band. The crossing (+1/−1) doesn't depend on that, and lies 2.36 eV above the valence-band top.", "At a charge of +1, it has 1 S at 1.35 Å. At a charge of −1, it has 8 Na at 2.64 Å. At a charge of 0 the defect has the localised electron. 49% of its orbital is on one S, with 30% on one H nearby. The S's bond to H, of 1.35 Å, lengthens by 0.43 Å, and its 8 bonds to Na, of 2.97 to 3.04 Å, shorten by between 0.09 and 0.15 Å.", "At a charge of 0 the defect can capture a hole from the valence-band top, which frees 2.02 eV. The atoms then move, by 2.4 amu^½ Å in mass-weighted distance, and give 1.68 eV to phonons, so the emission peaks at 0.34 eV. Of that relaxation, 0.24 eV is the correction for the cell's size, mostly for the ions' polarisation beyond it. The motion and its forces are only those within the cell. By the forces that set off that motion, the phonons' mean energy is 115 meV, and so the Huang–Rhys factor is 15. That makes the band 1.03 eV wide at half its height in the cold, and 1.04 eV at 300 K. The two states' parabolas cross 0.02 eV up, which is the classical barrier to capture without light. Any error in HSE06's gap passes into these energies. Stiff modes rule the phonons' mean energy, so the Huang–Rhys factor is a lower bound. By these energies so much of what the capture frees goes to phonons that it would hardly give light, so its peak and width are only for information. The hole is taken from its band's edge, though by this method it first traps itself in this crystal, by 0.32 eV, which would lower the zero-phonon line by as much. In our tests in GaN, this method's emission peaks were 0.15 to 0.9 eV too low.", "These numbers aren't settled, and are only for information. Counted from the valence-band top, the runs put the level (0/−1) at 2.69 eV.", "H₂ is taken as no richer than at 1000 K and 1 bar, and all else is at 0 K. Steam and hydrogen's other gaseous compounds are counted only as solids at 0 K, so in a crystal that hydrogen reduces easily the true formation energy is higher. With the Fermi level less than 0.29 eV above the valence-band top its energy is below zero, so it would form until it had pushed the Fermi level back.", "Only the nearest neighbours are listed, so longer bonds may be left out. HSE06 often makes so wide a gap too narrow, by a few tenths of an eV or, in the widest, by over 2 eV, so levels may lie further from one edge or both than is given, and one just inside the true gap may be missed. The edges' error also passes into the formation energies of charged states, and of those with a shallow or localised carrier.", "The remaining notes are on the crystal's structure and ground state.", "Learned potentials relaxed some other structures of this formula and put them higher, and DFT didn't calculate them, so one may still be lower."], "on_the_method": {"known_error": "This sort of defect wasn't checked systematically, but donors' levels deeper than 0.1 eV were 0.4 eV from measured ones on average, and anion vacancies' 0.6 eV; formation energies were 0.5 eV off for Schottky and Frenkel pairs, nearly all in halides, and a like calculation of neutral oxygen vacancies was 0.8 eV off."}}, "run_times": {"this_property": ["Our DFT code, r²SCAN single point (3 atoms, 5×5×5 k-mesh): 5 s on 4 vCPUs (AMD EPYC).", "Our DFT code, HSE06 single point with band energies (3 atoms, 4×4×4 k-mesh, bands at 1 k-point): 8 s on 16 vCPUs (AMD EPYC).", "Our DFT code, r²SCAN single point with band energies (3 atoms, 7×7×7 k-mesh, bands at 4 k-points): 5 s on 4 vCPUs (AMD EPYC).", "Our DFT code, r²SCAN DFPT Γ-point phonons, permittivity and Born charges with their ground state (3 atoms, 5×5×5 k-mesh, further k-points of its own for the field's response): 16 s on 4 vCPUs (Intel Xeon).", "pydefect, finite-size charge corrections, 12 runs: 2 to 4 s each on 4 vCPUs, summing to 37 s.", "Its runs, timed or not, include those on the perfect crystal, and any on an element, but not those behind its hull of competing phases."]}}